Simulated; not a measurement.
{"formula": "MnFeRh14", "space_group": "P4/mmm", "property": "magnetic ground state among collinear orders", "method": {"name": "r²SCAN", "program": "dft", "known_error": "On metals of V to Ni other than oxides and halides in our tests, it told rightly whether a magnet has a net moment or is an antiferromagnet in 82 of 96, made strong magnets' net moments 14% too large on average, and gave moments to 13 of 22 that have no magnetic order. Its competing phases and elements may have used any of our builds. Put on one zero, their energies agreed within 0.13 meV per atom in nine of ten, but about one magnetic run in fifty ended in another state."}, "notes": ["The moments are spins alone, and a site's is that within a sphere whose radius is about 0.4 of its atom's shortest bond.", "A label such as Rh5 counts that element's sites, in the structure's order.", "r²SCAN puts the magnetic metals Cr, Fe and Co too low in energy beside many of their compounds, so one that has been made can seem unstable, most of all where that element is among its competing phases.", "Plain r²SCAN's moments in the antiferromagnetic metals that we tested were about right where the measured ones are large, but 1 to 2 μB too high where those are about 2 μB or less. Plain r²SCAN also gives moments, small or large, to many metals that have no magnetic order."], "caution": "Some of these results are doubtful; see the notes after them.", "structure": {"cell": {"a": 5.364, "c": 7.599}, "sites": [["Mn", "1a", 0, 0, 0], ["Fe", "1c", 0.5, 0.5, 0], ["Rh", "1b", 0, 0, 0.5], ["Rh", "1d", 0.5, 0.5, 0.5], ["Rh", "2e", 0, 0.5, 0.5], ["Rh", "2f", 0, 0.5, 0], ["Rh", "8r", 0.2509, 0.2509, 0.2502]], "relaxed_in": "r²SCAN", "starting_structure": "a calculated one from the Alexandria database"}, "values": {"magnetic_order": "antiferromagnetic", "kind_of_order_is_decided_in_this_method": true, "net_moment_μB_per_formula_unit": 0.0, "site_moments_μB": {"Mn": [3.75, -3.75], "Fe": [3.39, -3.39], "Rh5": [0.08, -0.08, 0.0]}, "list_of_orders": [{"order": "the ground state's order (spins opposed in half of the Fe–Mn pairs at 3.79 Å, all of the Mn–Mn pairs at 5.37 Å, all of the Fe–Fe pairs at 5.37 Å and all of the Mn–Mn pairs at 7.60 Å)", "energy_meV_per_magnetic_atom": -10.3}, {"order": "spins opposed in half of the Fe–Mn pairs at 3.79 Å, all of the Mn–Mn pairs at 5.37 Å, all of the Fe–Fe pairs at 5.37 Å and none of the Mn–Mn pairs at 7.60 Å", "energy_meV_per_magnetic_atom": -10.1}, {"order": "spins opposed in half of the Fe–Mn pairs at 3.79 Å, all of the Mn–Mn pairs at 5.37 Å, none of the Fe–Fe pairs at 5.37 Å and all of the Mn–Mn pairs at 7.60 Å", "energy_meV_per_magnetic_atom": -6.1}, {"order": "Fe opposed to Mn (spins opposed in all of the Fe–Mn pairs at 3.79 Å, none of the Mn–Mn pairs at 5.37 Å, none of the Fe–Fe pairs at 5.37 Å and none of the Mn–Mn pairs at 7.60 Å)", "energy_meV_per_magnetic_atom": -4.2}, {"order": "parallel spins", "energy_meV_per_magnetic_atom": 0}]}, "ground_state": {"method": "r²SCAN", "program": "dft", "energy_above_hull_meV_per_atom": 23}, "notes_on_the_results": {"notes": ["By their coarse meshes of k-points, the list's energies can be several meV off.", "Spins are opposed in half of the Fe–Mn pairs at 3.79 Å and in all of the Fe–Fe pairs at 5.36 Å. The spins form alternating (111) layers, 3.4 Å apart.", "This is the lowest state found from ten collinear starts. The list's distances and energies, per Mn or Fe atom, are from rougher runs with fewer k-points, on the structure relaxed from parallel spins. With the two compared states relaxed and with the full k-points, this state lies 9.8 meV per Mn or Fe atom below parallel spins. The list leaves out further states, from −3.1 up."]}}